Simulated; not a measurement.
{"material": "amorphous Si₇₄Ba₂₆ oxide", "family": "silicate glasses and oxynitrides", "design": {"base": "Si", "second": "Ba", "second_percent": 26, "third": null, "third_percent": 0, "fourth": null, "fourth_percent": 0, "nitrogen": 0}, "nominal_atomic_percent": {"Ba": 9.49, "O": 63.5, "Si": 27.01}, "method": "One cell of this glass, which learned potentials quenched from the melt and DFT then relaxed. One cell's values scatter about the glass's. Springs kept the hot anions from pairing. So fast a quench leaves more disorder than a real glass has, and the composition may really crystallise or unmix. VASP then calculated the cells in r²SCAN+rVV10 at one k-point, without spin. A cell counts as relaxed if no force is over 0.15 eV/Å. A learned potential proposes how the ions follow a strain or a field, and directions in which it slides are pinned. That can leave one cell's modulus a fifth too high. The moduli are Voigt's averages, an upper bound. Neighbours are counted within 1.32 times the cation's usual distance to its three nearest anions, and their means are over the cations. The mean bond length averages each kind of bond's median. The formation energy is from the elements' crystals and molecules, whose runs had their own cutoff and k-meshes, with no correction. The electrons' responses are plain r²SCAN's. The spectrum is of independent electrons on a finer mesh, with the empty bands raised by HSE06's shift. Tauc's line is fitted where α is 30,000 to 200,000 per cm, and no gap is given where it ends well below the cells' lowest transitions. The index is at 633 nm, from ε∞ in a finite field, with that spectrum's dispersion.", "check_against_measurements": {"summary": "Against measurements on dense films and bulk glasses of oxides and oxynitrides, this method's mean error, and its root-mean-square error in a change, were: density 1% low and 5% (45 cases); Young's modulus 18% low and 21% (29 cases); index 1% high and 3% (34 cases); dielectric constant κ 3% low and 37% (76 cases); Tauc gap 13% low and 23% (31 cases, and 1 with no value). Over amorphous materials of all sorts, they were 1% high and 2% for 50 bond lengths, and 1% high and 13% for 53 coordination numbers. No formation energy or thermal conductivity was compared.", "properties": {"density": {"bar": "met", "least_change_taken_as_resolved": "12%"}, "Young's modulus": {"bar": "missed, with an error in a change of 21% (23% among films), against a bar of 11% and 64% for predicting no change", "least_change_taken_as_resolved": "26%"}, "refractive index": {"bar": "missed, with an error in a change of 4.1% among films, against a bar of 3.5% and 19% for predicting no change", "least_change_taken_as_resolved": "7%"}, "dielectric constant κ": {"bar": "missed, with an error in a change of 37% (45% among films), against a bar of 15% and 90% for predicting no change", "least_change_taken_as_resolved": "57%"}, "Tauc gap": {"bar": "missed, with an error in a change of 23%, against a bar of 9% and 39% for predicting no change", "least_change_taken_as_resolved": "26%"}, "mean bond length": {"bar": "missed, with an error in a change of 2.7% among films, against a bar of 2% and 22% for predicting no change", "least_change_taken_as_resolved": "4%"}, "mean coordination number": {"bar": "missed, with an error in a change of 13% (15% among films), against a bar of 10% and 69% for predicting no change", "least_change_taken_as_resolved": "17%"}}}, "atoms_in_the_cell": {"Ba": 10, "O": 64, "Si": 27}, "density_g_per_cm3": 3.361, "youngs_modulus_gpa": 48.761, "mean_coordination": 4.919, "mean_bond_length_angstrom": 2.104, "formation_energy_ev_per_atom": -3.079, "bulk_modulus_gpa": 35.677, "shear_modulus_gpa": 19.164, "failures": [], "structure_from_the_learned_potential": {"cubic_cell_side_angstrom": 11.641, "positions_angstrom": {"Ba": [[4.605, 3.25, 1.04], [11.043, 2.848, 2.548], [7.798, 5.392, 1.959], [11.459, 7.8, 1.452], [3.823, 8.26, 0.289], [10.81, 11.429, 6.782], [9.508, 5.063, 10.119], [2.797, 11.564, 2.104], [7.618, 1.388, 4.253], [3.235, 6.267, 7.032]], "O": [[6.098, 1.373, 7.406], [1.063, 7.029, 7.573], [3.964, 4.469, 4.497], [6.657, 7.935, 3.565], [1.314, 3.923, 4.322], [7.108, 4.895, 11.163], [4.664, 0.389, 0.269], [8.264, 3.136, 9.118], [2.673, 4.905, 2.338], [5.772, 7.075, 10.149], [7.97, 9.716, 0.585], [9.005, 7.237, 0.319], [3.721, 1.751, 6.452], [9.824, 10.134, 2.482], [3.066, 2.38, 3.024], [8.869, 4.939, 6.701], [1.985, 6.668, 0.557], [4.98, 2.197, 10.07], [11.5, 11.318, 9.814], [2.999, 11.433, 4.874], [9.025, 2.321, 6.621], [4.751, 3.662, 7.904], [9.988, 7.088, 7.731], [11.208, 8.814, 6.248], [5.802, 8.645, 8.178], [5.186, 6.027, 0.839], [6.733, 10.535, 7.065], [9.714, 1.15, 11.112], [1.939, 11.273, 6.953], [0.262, 4.499, 9.836], [8.461, 0.553, 1.666], [2.05, 8.911, 5.408], [2.629, 3.132, 9.449], [9.099, 3.621, 4.326], [0.267, 7.553, 3.902], [6.352, 5.576, 4.671], [10.009, 0.459, 4.297], [1.218, 9.414, 11.197], [7.936, 8.58, 9.86], [7.033, 1.493, 11.408], [10.227, 9.35, 11.034], [2.03, 3.919, 0.146], [11.446, 9.046, 8.783], [0.186, 10.227, 4.233], [0.067, 5.104, 1.506], [0.59, 2.022, 10.752], [2.075, 4.155, 6.842], [10.534, 1.755, 8.684], [5.583, 7.725, 5.986], [8.836, 3.078, 1.073], [5.882, 3.126, 5.611], [8.15, 7.238, 5.678], [4.043, 9.736, 6.87], [8.353, 0.494, 8.284], [6.062, 11.484, 9.561], [0.185, 0.334, 2.288], [4.669, 9.507, 2.502], [5.706, 9.949, 4.985], [7.177, 10.453, 2.974], [7.517, 6.596, 8.192], [4.557, 4.791, 10.229], [6.13, 3.516, 3.073], [11.11, 3.788, 6.115], [1.151, 1.817, 5.799]], "Si": [[6.781, 0.087, 8.129], [5.746, 5.672, 11.025], [5.932, 9.458, 3.457], [8.37, 10.58, 1.881], [11.629, 9.743, 10.261], [8.948, 2.049, 8.264], [5.563, 4.178, 4.394], [9.523, 3.715, 5.852], [8.497, 1.67, 0.426], [8.774, 8.651, 11.259], [5.09, 2.482, 6.864], [8.663, 6.491, 7.035], [11.424, 7.901, 7.626], [5.624, 9.34, 6.608], [4.201, 3.439, 9.418], [5.66, 0.872, 10.777], [0.473, 8.739, 4.869], [1.305, 3.478, 10.368], [6.772, 7.769, 9.069], [2.455, 0.908, 5.996], [11.01, 1.168, 10.15], [1.034, 3.518, 5.896], [2.743, 3.852, 3.557], [2.801, 10.192, 5.996], [1.614, 5.219, 1.097], [6.678, 7.127, 4.975], [10.871, 11.186, 3.286]]}}, "structure_relaxed_by_dft": {"cubic_cell_side_angstrom": 11.596, "positions_angstrom": {"Ba": [[4.553, 3.259, 1.031], [11.0, 2.828, 2.573], [7.835, 5.347, 1.984], [11.383, 7.8, 1.454], [3.783, 8.237, 0.284], [10.732, 11.305, 6.79], [9.481, 5.021, 10.179], [2.763, 11.534, 2.076], [7.536, 1.312, 4.301], [3.3, 6.198, 7.015]], "O": [[6.077, 1.318, 7.326], [1.128, 6.969, 7.571], [3.955, 4.522, 4.457], [6.663, 7.94, 3.541], [1.289, 3.947, 4.335], [7.04, 4.841, 11.185], [4.646, 0.425, 0.285], [8.236, 3.132, 9.096], [2.581, 4.902, 2.323], [5.798, 7.084, 10.189], [7.924, 9.778, 0.531], [8.91, 7.266, 0.32], [3.69, 1.726, 6.421], [9.767, 10.08, 2.462], [3.05, 2.394, 3.056], [8.768, 4.914, 6.638], [1.913, 6.657, 0.512], [5.008, 2.216, 10.03], [11.49, 11.262, 9.72], [2.954, 11.392, 4.828], [8.971, 2.301, 6.587], [4.759, 3.646, 7.856], [9.983, 7.003, 7.723], [11.201, 8.714, 6.23], [5.728, 8.569, 8.148], [5.092, 6.006, 0.868], [6.769, 10.431, 7.074], [9.69, 1.089, 11.042], [1.898, 11.214, 6.913], [0.253, 4.449, 9.721], [8.483, 0.615, 1.691], [2.078, 8.84, 5.371], [2.645, 3.097, 9.409], [9.046, 3.575, 4.281], [0.304, 7.42, 3.892], [6.375, 5.564, 4.635], [9.955, 0.387, 4.339], [1.224, 9.402, 11.193], [7.91, 8.624, 9.774], [7.036, 1.482, 11.372], [10.192, 9.342, 10.982], [1.998, 3.919, 0.126], [11.435, 8.96, 8.77], [0.19, 10.101, 4.177], [11.576, 5.09, 1.44], [0.61, 1.995, 10.704], [2.072, 4.109, 6.848], [10.514, 1.752, 8.628], [5.542, 7.701, 5.933], [8.9, 3.112, 0.976], [5.841, 3.118, 5.567], [8.127, 7.261, 5.693], [4.04, 9.756, 6.843], [8.335, 0.49, 8.274], [6.032, 11.438, 9.53], [0.17, 0.329, 2.309], [4.629, 9.49, 2.504], [5.71, 9.948, 4.973], [7.13, 10.462, 2.934], [7.494, 6.564, 8.198], [4.535, 4.817, 10.161], [6.112, 3.508, 3.034], [11.037, 3.806, 6.113], [1.099, 1.815, 5.773]], "Si": [[6.77, 0.063, 8.104], [5.706, 5.664, 11.025], [5.911, 9.448, 3.44], [8.336, 10.59, 1.857], [0.009, 9.704, 10.22], [8.922, 2.05, 8.231], [5.551, 4.184, 4.356], [9.457, 3.695, 5.816], [8.507, 1.681, 0.405], [8.72, 8.68, 11.192], [5.068, 2.45, 6.82], [8.63, 6.458, 7.03], [11.422, 7.812, 7.614], [5.603, 9.302, 6.585], [4.209, 3.441, 9.375], [5.656, 0.882, 10.745], [0.502, 8.629, 4.845], [1.305, 3.454, 10.295], [6.744, 7.752, 9.049], [2.407, 0.906, 5.962], [10.986, 1.149, 10.085], [1.004, 3.514, 5.901], [2.711, 3.879, 3.559], [2.784, 10.148, 5.958], [1.544, 5.211, 1.065], [6.674, 7.123, 4.947], [10.818, 11.104, 3.296]]}}, "run_times": ["melt and quench on the learned potential PET-MAD-S 1.6 (with VASP's single points, to correct its pressure), 6 runs (99 to 101 atoms): 4,424 to 7,180 s each on 4 vCPUs (AMD EPYC, Intel Xeon).", "r²SCAN+rVV10 relaxation in VASP, 6 runs (99 to 101 atoms): 384 to 1,284 s each on 16 vCPUs (AMD EPYC, Intel Xeon).", "r²SCAN response to a field in VASP, 4 runs (99 to 101 atoms): 1,117 to 2,706 s each on 16 vCPUs (AMD EPYC, Intel Xeon).", "r²SCAN response to a field in VASP (again, by damped steps, as the Born charges had missed their sum rule) (99 atoms): 3,564 s on 16 vCPUs (AMD EPYC).", "r²SCAN+rVV10 force constants in VASP, 4 runs (99 to 101 atoms): 369 to 794 s each on 16 vCPUs (AMD EPYC, Intel Xeon).", "r²SCAN+rVV10 elastic constants in VASP, 6 runs (99 to 101 atoms): 745 to 1,370 s each on 16 vCPUs (AMD EPYC, Intel Xeon).", "HSE06 levels in VASP, 4 runs (99 to 101 atoms): 163 to 357 s each on 16 vCPUs (AMD EPYC, Intel Xeon).", "r²SCAN optical spectrum in VASP, 4 runs (99 to 101 atoms): 549 to 957 s each on 16 vCPUs (AMD EPYC, Intel Xeon)."]}